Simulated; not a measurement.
{"formula": "Cu2MgSiSe2S2", "space_group": "Fmm2", "property": "point defect", "of": {"defect": "Zn on Cu's site"}, "method": {"name": "r²SCAN supercell at one k-point, searched from several starting structures in PBEsol, corrected for its size, and set against HSE06's band edges", "program": "VASP 6.6.1, with our DFT code for the band edges and the permittivity, and pydefect 0.10.1 for the correction"}, "notes": ["Charges from +1 to −1 were calculated, in a supercell of 48 atoms whose images lie 10.2 Å apart. There, at one mean-value k-point, away from Γ, VASP relaxed ten defect structures with PBEsol, and then, with r²SCAN, the best at each charge that the defect held. A relaxation stops, often at its first step in the second functional, once it is predicted to gain under 4 meV more in the first or 8 meV in the second, and that gain is counted. One that runs out of steps may have up to 50 meV left. The size correction (after Kumagai and Oba) uses a static permittivity of 8.5 to 8.9 by axis.", "The remaining notes are on the crystal's structure and ground state.", "r²SCAN puts Cu's and Ag's filled d levels too high, so such a compound's gap is typically 0.6 to 1.1 eV too narrow, and can close."], "caution": "Some of these results are doubtful; see the notes after them.", "structure": {"cell": {"a": 7.811, "b": 7.832, "c": 10.548}, "sites": [["Cu", "8b", 0.25, 0.25, 0], ["Mg", "4a", 0, 0, 0.2234], ["Si", "4a", 0, 0, 0.7328], ["Se", "8c", 0, 0.2318, 0.864], ["S", "8d", 0.2214, 0, 0.6101]], "relaxed_in": "r²SCAN", "starting_structure": "a calculated one from the Open Quantum Materials Database"}, "values": {"host_band_gap_eV": 2.41, "stable_charges": [1, -1], "further_charges_may_be_stable": true, "transition_levels": [{"charges": "+1/-1", "above_valence_band_eV": 2.2, "below_conduction_band_eV": 0.21}], "formation_energy_with_fermi_level_at_valence_band_top_eV": {"+1": -0.26, "-1": 4.14}, "formation_energy_with_fermi_level_in_mid_gap_eV": 0.95, "growth_for_these_energies": {"favours_the_defect": "most", "chemical_potentials_from_elements_at_0_K_eV": {"Zn": -1.08, "Cu": 0.0}, "in_equilibrium_with": ["the phases into which the crystal would decompose, in its place", "elemental Cu", "solid Cu₃SiSe₄ from OQMD", "solid Cu₄Si from our own calculations", "solid ZnSe from the Materials Project"]}}, "ground_state": {"method": "r²SCAN", "program": "our DFT code", "energy_above_hull_meV_per_atom": 25, "magnetic_order": "none"}, "notes_on_the_results": {"notes": ["Aligned by the mean electrostatic potential, HSE06's valence-band top lies 0.67 eV below r²SCAN's, and its conduction-band bottom 0.07 eV above r²SCAN's, whose gap is 1.67 eV with the supercell's settings. Unless it is said below, a deep level stays put while those edges move, so its depth changes by that edge's shift.", "The level (+1/−1) takes more than one electron at once, but there the charge 0 lies 0.01 eV higher with its electron self-trapped (and its self-interaction taken out), so near that a negative U isn't shown.", "At a charge of +1, it has 2 S at 2.36 Å and 2 Se at 2.42 Å, where Cu had 2 S at 2.29 Å and 2 Se at 2.43 Å. At a charge of −1, it has 1 Cu at 2.36 Å, 2 S at 2.40 Å, 1 Se at 2.58 Å and 1 Mg at 2.68 Å, where Cu had 2 S at 2.29 Å and 2 Se at 2.43 Å (of which 1 Se is now 3.30 Å away), and lies 1.0 Å off the site, and one Cu atom has moved 0.9 Å towards the defect's site.", "These energies put the crystal 25 meV per atom above its competing phases of other formulas, which is within the functional's error, so it is taken as level with them, which narrows the chemical potentials' range or fixes them.", "The following capture's numbers are only for information, and aren't settled, since one of its two states is never stable. At a charge of 0 the defect can capture a hole from the valence-band top, which frees 2.21 eV. The atoms then move, by 4.1 amu^½ Å in mass-weighted distance, and give 0.74 eV to phonons, so the emission peaks at 1.48 eV. Of that relaxation, 0.07 eV is the correction for the cell's size, mostly for the ions' polarisation beyond it. The motion and its forces are only those within the cell. By the forces that set off that motion, the phonons' mean energy is 29 meV, and so the Huang–Rhys factor is 25. That makes the band 0.35 eV wide at half its height in the cold, and 0.48 eV at 300 K. The two states' parabolas cross 0.74 eV up, which is the classical barrier to capture without light. Any error in HSE06's gap passes into these energies. This capture is at the level (+1/0), 2.21 eV above the valence-band top and 0.20 eV below the conduction-band bottom. That isn't among the levels above, since the state at a charge of 0 misses being stable by 0.01 eV where it comes nearest. In that state the electron traps itself. 26% of its orbital is on one Si, with 16% on one Se and 23% in all on two S nearby. The Si's 2 bonds to S, of 2.15 to 2.19 Å, lengthen by between 0.08 and 0.18 Å, and its 2 bonds to Se, of 2.28 Å, lengthen by 0.09 Å. The Si moves 0.20 Å relative to those neighbours.", "With the Fermi level at the valence-band top, the formation energy is 1.96 eV at a charge of 0. By these runs that charge is never stable.", "With the Fermi level less than 0.26 eV above the valence-band top its energy is below zero, so it would form until it had pushed the Fermi level back.", "Only the nearest neighbours are listed, so longer bonds may be left out. HSE06 often makes so wide a gap too narrow, by a few tenths of an eV or, in the widest, by over 2 eV, so levels may lie further from one edge or both than is given, and one just inside the true gap may be missed. The edges' error also passes into the formation energies of charged states, and of those with a shallow or localised carrier."], "on_the_method": {"known_error": "Twenty donors' levels were 0.15 eV from measured ones on average, but the seven deeper than 0.1 eV were 0.4 off and the worst 1.4; formation energies were 0.5 eV off for Schottky and Frenkel pairs, nearly all in halides, and a like calculation of neutral oxygen vacancies was 0.8 eV off."}}, "run_times": {"this_property": ["Our DFT code, r²SCAN single point (8 atoms, 4×4×4 k-mesh): 8 s on 4 vCPUs (AMD EPYC).", "Our DFT code, HSE06 single point with band energies (8 atoms, 4×4×4 k-mesh, bands at 3 k-points): 46 s on 16 vCPUs (AMD EPYC).", "Our DFT code, r²SCAN single point with band energies (8 atoms, 128 k-points, bands at 4 k-points): 9 s on 4 vCPUs (AMD EPYC).", "Our DFT code, r²SCAN DFPT Γ-point phonons, permittivity and Born charges with their ground state (8 atoms, 96 k-points, further k-points of its own for the field's response): 42 s on 16 vCPUs (AMD EPYC).", "pydefect, finite-size charge corrections, 13 runs: 2 to 3 s each on 4 vCPUs (AMD EPYC), summing to 34 s.", "Its runs, timed or not, include those on the perfect crystal, and any on an element, but not those behind its hull of competing phases."]}}